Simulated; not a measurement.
{"formula": "HgZnO2", "space_group": "Pna2_1", "property": "electric field gradients and quadrupole couplings", "method": {"name": "r²SCAN", "program": "dft", "known_error": "These runs use's own PAW data, which differ from the ground state's."}, "notes": ["The gradients are for atoms at rest. Vzz is the tensor's principal value of largest size. A coupling is the size of eQVzz/h, for the isotope's tabulated quadrupole moment Q (Stone, IAEA, INDC(NDS)-0833, 2021). A site's number counts its element's sites in the structure's order.", "Spin–orbit coupling is left out, which can move the gradients at and beside Hg. In our tests it moved some heavy elements' by next to nothing, and Bi's in Bi₂Se₃ by over half.", "We haven't compared a gradient at Hg with measurement, so the known error doesn't cover it.", "The remaining notes are on the crystal's structure and ground state.", "The gap of an oxide of Zn, Cd, In or tetravalent Sn in r²SCAN is often half the real one."], "caution": "Some of these results are doubtful; see the notes after them.", "values": {"sites": {"Hg": {"Vzz_1e21_V_per_m2": -64.0, "asymmetry": 0.09, "Vzz_axis": "towards a neighbouring O", "isotope": "201Hg", "quadrupole_coupling_size_MHz": 599, "highest_NQR_line_MHz": 300}, "Zn": {"Vzz_1e21_V_per_m2": -3.2, "asymmetry": 0.54, "isotope": "67Zn", "quadrupole_coupling_size_MHz": 9.45, "highest_NQR_line_MHz": 2.7}, "O1": {"Vzz_1e21_V_per_m2": 10.4, "asymmetry": 0.88, "isotope": "17O", "quadrupole_coupling_size_MHz": 6.42, "highest_NQR_line_MHz": 1.73}, "O2": {"Vzz_1e21_V_per_m2": 10.8, "asymmetry": 0.8, "isotope": "17O", "quadrupole_coupling_size_MHz": 6.71, "highest_NQR_line_MHz": 1.84}}}, "structure": {"cell": {"a": 5.947, "b": 7.031, "c": 6.069}, "sites": [["Hg", "4a", 0.0263, 0.1271, 0], ["Zn", "4a", 0.065, 0.3777, 0.4041], ["O", "4a", 0.017, 0.4057, 0.0816], ["O", "4a", 0.1072, 0.8523, 0.9519]], "relaxed_in": "r²SCAN", "starting_structure": "a calculated one from the Alexandria database"}, "ground_state": {"method": "r²SCAN", "program": "dft", "energy_above_hull_meV_per_atom": 87, "magnetic_order": "none"}, "notes_on_the_results": {"notes": ["Among the atoms of Hg, Vzz lies along 4 different directions.", "Where the asymmetry is near 1, Vzz's sign and axis say little.", "The remaining notes are on the crystal's structure and ground state.", "Another structure of this formula, one built by analogy with a form of HgCdO₂, in space group R-3m, lies 29 meV per atom below the crystal."]}, "run_times": {"this_property": ["r²SCAN single point with electric field gradients (16 atoms, 150 k-points): 54 s on 4 vCPUs (Intel Xeon)."]}}